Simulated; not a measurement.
{"formula": "CaY2S3", "space_group": "P-3m1", "property": "Bader charges", "method": {"name": "r²SCAN, with Bader's analysis of the density", "program": "our DFT code", "known_error": "In our tests on over 100 crystals, our DFT code's and VASP's mean charges of an element differed by 0.01 e in the median, and by about 0.3 e at most, in perchlorates, where our DFT code's match a calculation with all the electrons."}, "notes": ["Sites are numbered by element in the order of the structure's list, and are given only where an element's atoms differ by 0.05 e or more.", "A Bader charge is not an oxidation state: in a salt it's usually smaller, and in an alloy it also counts how the atoms share the space.", "Our own script averages the atoms' charges, and gives any maximum of the density on a bond between two like atoms of a non-metal or metalloid to those atoms.", "Electrons between the atoms, as in an electride, count as an atom's unless the density has a maximum there."], "structure": {"cell": {"a": 3.943, "c": 9.658}, "sites": [["Ca", "1a", 0, 0, 0], ["Y", "2d", "1/3", "2/3", 0.3449], ["S", "1b", 0, 0, 0.5], ["S", "2d", "1/3", "2/3", 0.8287]], "relaxed_in": "r²SCAN", "starting_structure": "a calculated one from the Open Quantum Materials Database"}, "values": {"mean_charges_e": {"Ca": 1.47, "Y": 1.74, "S": -1.65}, "charges_of_unlike_sites_e": {"S1": -1.81, "S2": -1.58}, "mean_basin_volumes_Å3": {"Ca": 13.1, "Y": 15.4, "S": 28.7}}, "ground_state": {"method": "r²SCAN", "program": "our DFT code", "energy_above_hull_meV_per_atom": 0, "magnetic_order": "none"}, "run_times": {"this_property": ["Our DFT code, r²SCAN single point with Bader charges (6 atoms, 845 k-points): 14 s on 4 vCPUs (AMD EPYC)."]}}